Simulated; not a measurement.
{"formula": "C8H2CdCl2O4", "space_group": "P2_1/c", "property": "spin–orbit splittings at the band edges", "method": {"name": "r²SCAN with spin–orbit coupling", "program": "dft", "known_error": "In our tests on 11 semiconductors with no atom heavier than tellurium, r²SCAN's split-off energies were typically 5% under the measured ones (in Carrier and Wei, arXiv:cond-mat/0403409), while its gaps are usually too narrow, and its spin splittings have had only one test against measurement (Sakano et al., arXiv:1205.3005)."}, "notes": ["The bands, and so the gap, were made self-consistent with spin–orbit coupling, with no atom moved.", "The crystal has an inversion, which with time reversal keeps every level twofold, so no band's spins are split.", "Coordinates of k are in the reciprocal axes of the conventional cell.", "The remaining notes are on the crystal's structure and ground state.", "The gap in r²SCAN+rVV10 is typically 20 to 30% too narrow, by our tests."], "values": {"r²SCAN_gap_without_the_coupling_eV": 3.09, "r²SCAN_gap_with_the_coupling_eV": 3.09, "valence_top_at": "zone-boundary point k = (0.5, 0, 0)", "conduction_bottom_at": "zone-boundary point k = (0.5, 0.5, 0)", "valence_spin_splitting_meV": 0, "valence_spin_splitting_coefficient_α_eV_Å": 0, "conduction_spin_splitting_meV": 0, "conduction_spin_splitting_coefficient_α_eV_Å": 0}, "structure": {"cell": {"a": 16.416, "b": 6.953, "c": 7.534, "beta": 93.73}, "sites": [["Cd", "4e", 0.0592, 0.1176, 0.2043], ["H", "4e", 0.2204, 0.0383, 0.9387], ["H", "4e", 0.3127, 0.1023, 0.6397], ["C", "4e", 0.1025, 0.6994, 0.391], ["C", "4e", 0.1557, 0.1026, 0.5736], ["C", "4e", 0.185, 0.7441, 0.9697], ["C", "4e", 0.211, 0.5612, 0.0324], ["C", "4e", 0.2405, 0.6036, 0.4804], ["C", "4e", 0.293, 0.5365, 0.0885], ["C", "4e", 0.3214, 0.6301, 0.5395], ["C", "4e", 0.3488, 0.6861, 0.0878], ["O", "4e", 0.0625, 0.698, 0.7771], ["O", "4e", 0.0748, 0.5362, 0.4294], ["O", "4e", 0.0828, 0.1123, 0.5055], ["O", "4e", 0.1823, 0.2246, 0.6866], ["Cl", "4e", 0.3861, 0.0641, 0.0514], ["Cl", "4e", 0.449, 0.6454, 0.1564]], "relaxed_in": "r²SCAN+rVV10", "starting_structure": "a measured one from the Crystallography Open Database"}, "ground_state": {"method": "r²SCAN+rVV10", "program": "dft", "energy_above_hull_meV_per_atom": 270, "magnetic_order": "none"}, "notes_on_the_results": {"notes": ["Without the coupling, neither edge is a threefold level that lies clear of the other bands, so no split-off energy is given.", "The remaining notes are on the crystal's structure and ground state.", "Its volume ends 7% smaller than in the measured structure from which it began. The calculation leaves out thermal and zero-point expansion."]}, "run_times": {"this_property": ["r²SCAN single point, 2 runs (68 atoms): 9 s (12 k-points) and 18 s (50 k-points) on 16 vCPUs (AMD EPYC).", "r²SCAN single point with band energies, 3 runs (68 atoms, 12 k-points): from 11 s (bands at 8 k-points) to 26 s (bands at 41 k-points) on 16 vCPUs (AMD EPYC), summing to 62 s.", "r²SCAN+SOC single point with band energies (68 atoms, 12 k-points, with a search for the band edges over many further k-points): 43 s on 16 vCPUs (AMD EPYC).", "Together these used 35 vCPU-minutes."]}}